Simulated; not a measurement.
{"material": "amorphous SiO₂/largely crystalline HfO₂ with an oxide layer of 75% Y and 25% Tl", "family": "dipole layers between amorphous silica and largely crystalline hafnia", "design": {"dopant": "Tl", "codopant": "Y", "share": 75}, "added_cations_1e14_per_cm2": {"Tl": 1.81, "Y": 5.44}, "method": "Learned potentials made this structure. NEP89 quenched the two films, and PET-MAD relaxed them, and then, with every mass set to 25 u, melted the middle of the stack at 5000 K, held it at 3200 K for 4.5 ps, cooled it to 1400 K in 9 ps and then to 100 K, and relaxed it. r²SCAN at 500 eV (PAW, Γ point, dipole correction) then relaxed it for up to 12 steps, towards 0.12 eV/Å. Atoms tagged 0 stayed where the potentials put them, and those tagged 2 moved as one body. The undoped stacks' and crystalline oxides' values were calculated beforehand in the DFT code, with the same PAW files. A threshold shift is the vacuum step of a blank, which is the same stack with a layer of HfO₂, less this stack's.", "check_against_measurements": "This method missed its check: for six elements, differences between mean shifts were 0.32 V off, where 0.25 was allowed and predicting no change gives 0.44. That supports a large change's direction, and not its size. The other quantities are unchecked. No measured shift was compared for Tl. Measured with Y alone, in other stacks: −0.14 V for 0.1 nm of its oxide, and −0.22 V for 0.7 nm (Zheng et al., IEEE Transactions on Electron Devices, 2022).", "limits": "There is no silicon channel, gate metal or fixed charge, and the layer was put at the interface by hand. The potentials have no explicit long-range electrostatics. PET-MAD's energies favour large dipoles more than r²SCAN's do, so it probably exaggerates differences between layers. The slab's free faces can set its gap. The melt's height is fixed by an assumed volume for each oxide, which the added thickness mostly repeats.", "note": "This is one small glass. Its step scatters from glass to glass by 0.6 to 1.2 V, depending on the layer, so only the mean of many is a prediction. A state's shares are as the DFT code divides it among the atoms, and another division would give other shares.", "zero_of_the_shifts": "The blank only adds HfO₂ to HfO₂, which should shift nothing, yet its vacuum step lies 0.26 ± 0.05 V from that of the stack with no layer, for an unknown cause. So the zero of these shifts is unsure by about that much, and those from the blank were mostly more negative than the measured ones.", "threshold_shift_of_all_cells_V": {"mean": -0.614, "standard_error": 0.071, "cells": 126, "mean_from_the_stack_with_no_layer": -0.345}, "r2SCAN": {"vacuum_step_hafnia_less_silica_eV": 0.067, "slab_gap_eV": 3.475, "highest_filled_state_shares": {"O": 0.94, "Si": 0.0, "Hf": 0.03, "Y": 0.02, "Tl": 0.01}, "lowest_empty_state_shares": {"O": 0.35, "Si": 0.0, "Hf": 0.1, "Y": 0.06, "Tl": 0.49}, "threshold_shift_V": -1.083, "largest_force_left_eV_per_angstrom": 0.097, "dopants": {"Tl": {"effective_coordination_number": 2.6, "oxygen_bond_angstrom": 2.514, "share_of_its_oxygens_on_Si": 0.17, "share_of_its_oxygens_on_Hf": 0.83}, "Y": {"effective_coordination_number": 4.55, "oxygen_bond_angstrom": 2.227, "share_of_its_oxygens_on_Si": 0.28, "share_of_its_oxygens_on_Hf": 0.56}}, "Si_O_Si_bridges": 46, "oxygens_on_one_Si": 4, "O_O_bonds": 0}, "structure_from_the_learned_potentials": {"cell_angstrom": [10.5, 10.5, 29.0], "elements": "O Si O O O Si Si Si Si O O Si O O O O Si O O O O O O Si O Si O O O O O Si O O O O Si O O Si O O Si O Si Si O O O Si Si Si Si O Si Si O Si O O O Si Si O O O O O O O O O O Hf O O O Hf Hf Hf O O O Hf O O O O Hf Hf Hf Hf O Hf Hf O O O O O Hf Hf O O O Hf Hf Hf O O O O O O O Hf O O O O O O O Hf O O Hf Hf Hf O O Hf O O O O Hf O O O O O O Hf O Y Y O O O Y O O Tl Tl O Y Y O O Y O", "tags": "100111011111110000011000110101110111101010111000010100011101000001110001222211122121211111112122112221212221222211121112211212122111221122112212111111111111111111", "positions_angstrom": [[4.716, 9.962, 11.832], [4.524, 10.298, 5.711], [1.972, 4.996, 6.257], [3.26, 10.464, 9.726], [1.521, 5.076, 10.488], [4.002, 2.764, 12.144], [3.104, 3.962, 6.828], [9.274, 5.698, 13.681], [5.758, 8.999, 11.049], [0.898, 8.71, 9.929], [8.832, 4.654, 14.821], [0.795, 8.865, 11.524], [3.024, 1.477, 11.947], [7.354, 2.773, 10.092], [4.598, 0.019, 7.349], [3.506, 0.895, 5.048], [0.924, 6.164, 6.723], [7.426, 4.479, 6.104], [9.435, 8.549, 8.421], [10.238, 5.067, 12.489], [7.31, 9.34, 11.364], [1.912, 10.171, 6.653], [0.801, 6.593, 8.292], [9.848, 1.529, 6.056], [7.927, 6.263, 12.91], [6.991, 5.209, 12.1], [3.828, 8.836, 5.487], [8.102, 1.188, 12.024], [4.62, 3.964, 6.16], [0.523, 9.738, 14.896], [3.807, 6.158, 10.545], [10.461, 7.606, 9.185], [3.237, 8.404, 8.006], [3.696, 3.376, 13.569], [5.436, 5.255, 12.508], [3.476, 6.915, 13.214], [3.273, 0.031, 11.355], [7.57, 10.186, 7.305], [7.508, 3.702, 12.565], [2.565, 8.672, 6.531], [9.842, 9.591, 11.942], [9.697, 3.078, 6.462], [7.092, 2.414, 11.648], [5.6, 7.554, 11.675], [4.433, 6.482, 12.04], [2.15, 1.126, 5.931], [9.974, 0.565, 7.369], [9.91, 5.659, 6.339], [6.497, 2.114, 6.692], [3.079, 4.832, 9.937], [7.138, 0.727, 6.121], [8.55, 10.352, 11.217], [8.919, 4.444, 6.81], [8.658, 4.427, 8.429], [4.135, 9.626, 8.634], [7.334, 4.213, 9.335], [5.439, 9.083, 9.456], [0.446, 5.94, 11.336], [6.092, 4.233, 8.307], [2.077, 9.656, 12.042], [2.488, 2.455, 6.827], [8.942, 10.105, 8.187], [6.124, 3.7, 6.763], [1.508, 7.546, 6.049], [8.492, 1.073, 5.276], [7.191, 5.33, 10.493], [8.837, 0.212, 9.685], [9.845, 6.628, 10.331], [3.309, 4.565, 8.293], [6.03, 0.002, 5.175], [0.724, 1.404, 5.198], [3.71, 3.601, 10.764], [3.662, 2.739, 22.134], [5.412, 3.856, 22.415], [0.165, 5.266, 21.933], [5.405, 5.226, 23.884], [3.785, 9.457, 18.334], [7.185, 0.287, 19.796], [7.152, 5.512, 19.795], [7.165, 1.272, 23.525], [7.163, 0.016, 21.943], [0.187, 1.575, 18.329], [1.911, 10.476, 23.897], [5.46, 2.868, 18.401], [7.159, 7.99, 22.126], [8.945, 9.354, 20.217], [0.118, 9.413, 18.168], [2.341, 8.326, 16.406], [1.96, 8.103, 18.337], [3.69, 0.312, 19.83], [0.164, 5.605, 19.824], [1.964, 2.8, 18.598], [3.65, 5.266, 21.934], [8.916, 2.854, 18.685], [8.916, 3.854, 22.418], [8.909, 5.229, 23.885], [1.94, 1.377, 20.072], [5.384, 4.118, 20.133], [8.917, 10.477, 23.895], [5.412, 10.477, 23.898], [5.41, 9.107, 22.425], [3.654, 5.49, 19.761], [3.659, 0.015, 21.941], [1.896, 9.345, 20.176], [0.164, 2.739, 22.136], [3.656, 6.518, 23.519], [1.913, 3.857, 22.422], [0.177, 0.147, 19.826], [0.164, 0.017, 21.937], [0.158, 7.991, 22.129], [5.416, 2.419, 23.944], [1.905, 7.67, 23.948], [8.908, 4.156, 20.302], [5.392, 9.409, 20.366], [5.47, 1.405, 19.939], [3.664, 1.27, 23.525], [7.066, 9.374, 18.387], [6.967, 6.876, 18.221], [8.909, 1.377, 20.083], [1.915, 2.419, 23.952], [5.41, 7.667, 23.947], [8.906, 6.665, 19.839], [9.341, 2.966, 16.645], [7.157, 6.52, 23.514], [7.265, 4.173, 18.281], [7.155, 5.265, 21.929], [5.392, 8.098, 18.835], [8.91, 9.107, 22.421], [0.164, 1.268, 23.525], [0.223, 4.166, 18.418], [5.41, 6.645, 20.23], [8.848, 8.157, 18.343], [7.166, 2.74, 22.131], [8.906, 7.669, 23.946], [8.492, 8.15, 16.359], [1.991, 4.109, 20.262], [1.908, 9.107, 22.422], [3.658, 7.99, 22.135], [3.684, 1.671, 18.221], [3.588, 4.191, 18.126], [1.909, 5.227, 23.895], [8.914, 2.42, 23.952], [1.889, 6.645, 19.893], [0.158, 6.521, 23.518], [1.736, 2.656, 16.418], [3.403, 3.863, 15.656], [7.576, 2.643, 15.577], [10.045, 6.909, 14.42], [0.948, 7.344, 12.128], [0.15, 6.786, 17.948], [1.801, 7.457, 14.557], [3.788, 6.93, 18.284], [5.496, 3.086, 16.309], [6.632, 6.585, 15.836], [3.658, 10.395, 16.013], [7.243, 1.682, 18.099], [0.007, 5.029, 16.396], [0.111, 1.054, 16.184], [8.599, 0.762, 15.168], [5.543, 2.149, 11.98], [9.092, 9.158, 14.586], [1.868, 5.458, 15.469]]}, "structure_after_r2SCAN": {"cell_angstrom": [10.5, 10.5, 29.0], "elements": "O Si O O O Si Si Si Si O O Si O O O O Si O O O O O O Si O Si O O O O O Si O O O O Si O O Si O O Si O Si Si O O O Si Si Si Si O Si Si O Si O O O Si Si O O O O O O O O O O Hf O O O Hf Hf Hf O O O Hf O O O O Hf Hf Hf Hf O Hf Hf O O O O O Hf Hf O O O Hf Hf Hf O O O O O O O Hf O O O O O O O Hf O O Hf Hf Hf O O Hf O O O O Hf O O O O O O Hf O Y Y O O O Y O O Tl Tl O Y Y O O Y O", "tags": "100111011111110000011000110101110111101010111000010100011101000001110001222211122121211111112122112221212221222211121112211212122111221122112212111111111111111111", "positions_angstrom": [[4.715, 9.848, 11.812], [4.524, 10.298, 5.711], [1.972, 4.996, 6.257], [3.259, 10.446, 9.72], [1.61, 5.083, 10.435], [4.115, 2.655, 12.056], [3.104, 3.962, 6.828], [9.456, 5.281, 13.653], [5.801, 8.964, 11.002], [0.902, 8.641, 9.965], [9.075, 4.137, 14.707], [0.818, 8.772, 11.569], [3.068, 1.418, 11.918], [7.436, 2.718, 10.018], [4.598, 0.019, 7.349], [3.506, 0.895, 5.048], [0.924, 6.164, 6.723], [7.426, 4.479, 6.104], [9.435, 8.549, 8.421], [10.306, 4.816, 12.313], [7.333, 9.354, 11.294], [1.912, 10.171, 6.653], [0.801, 6.593, 8.292], [9.848, 1.529, 6.056], [8.114, 6.052, 13.006], [7.091, 5.127, 12.124], [3.828, 8.836, 5.487], [8.198, 1.154, 12.015], [4.62, 3.964, 6.16], [0.775, 9.151, 14.734], [3.966, 6.088, 10.471], [10.446, 7.586, 9.195], [3.237, 8.404, 8.006], [3.968, 3.252, 13.5], [5.544, 5.239, 12.517], [3.555, 6.911, 13.055], [3.286, -0.042, 11.353], [7.57, 10.186, 7.305], [7.536, 3.597, 12.505], [2.565, 8.672, 6.531], [9.861, 9.492, 11.949], [9.697, 3.078, 6.462], [7.164, 2.331, 11.568], [5.748, 7.497, 11.591], [4.57, 6.438, 11.962], [2.15, 1.126, 5.931], [9.974, 0.565, 7.369], [9.91, 5.659, 6.339], [6.497, 2.114, 6.692], [3.155, 4.799, 9.925], [7.138, 0.727, 6.121], [8.615, 10.304, 11.223], [8.919, 4.444, 6.81], [8.658, 4.427, 8.429], [4.135, 9.626, 8.634], [7.347, 4.186, 9.333], [5.451, 9.074, 9.416], [0.471, 5.855, 11.28], [6.092, 4.233, 8.307], [2.087, 9.604, 12.027], [2.488, 2.455, 6.827], [8.942, 10.105, 8.187], [6.124, 3.7, 6.763], [1.508, 7.546, 6.049], [8.492, 1.073, 5.276], [7.256, 5.281, 10.512], [8.897, 0.195, 9.69], [9.848, 6.558, 10.303], [3.309, 4.565, 8.293], [6.03, 0.002, 5.175], [0.724, 1.404, 5.198], [3.768, 3.541, 10.722], [4.116, 2.18, 22.003], [5.866, 3.297, 22.285], [0.619, 4.707, 21.803], [5.859, 4.668, 23.754], [4.257, 8.897, 18.244], [7.627, -0.274, 19.666], [7.6, 4.931, 19.689], [7.619, 0.714, 23.394], [7.616, -0.543, 21.812], [0.629, 0.981, 18.14], [2.365, 9.918, 23.766], [5.87, 2.316, 18.288], [7.613, 7.431, 21.995], [9.37, 8.8, 20.089], [0.548, 8.812, 18.082], [2.751, 7.954, 16.344], [2.398, 7.567, 18.26], [4.134, -0.235, 19.715], [0.612, 5.027, 19.7], [2.382, 2.238, 18.463], [4.104, 4.708, 21.803], [9.373, 2.295, 18.534], [9.369, 3.296, 22.287], [9.362, 4.67, 23.754], [2.357, 0.819, 19.93], [5.834, 3.562, 19.994], [9.371, 9.918, 23.764], [5.866, 9.918, 23.767], [5.863, 8.548, 22.294], [4.091, 4.942, 19.646], [4.113, -0.544, 21.81], [2.353, 8.791, 20.04], [0.618, 2.181, 22.005], [4.109, 5.959, 23.388], [2.366, 3.298, 22.291], [0.61, -0.412, 19.688], [0.618, -0.542, 21.806], [0.612, 7.432, 21.998], [5.87, 1.861, 23.814], [2.358, 7.111, 23.818], [9.357, 3.583, 20.157], [5.852, 8.87, 20.246], [5.92, 0.858, 19.794], [4.117, 0.711, 23.394], [7.495, 8.824, 18.262], [7.421, 6.312, 18.17], [9.357, 0.822, 19.919], [2.369, 1.86, 23.821], [5.864, 7.108, 23.816], [9.359, 6.095, 19.754], [9.786, 2.416, 16.475], [7.611, 5.961, 23.383], [7.722, 3.625, 18.122], [7.609, 4.707, 21.799], [5.84, 7.536, 18.748], [9.364, 8.549, 22.29], [0.618, 0.71, 23.394], [0.652, 3.595, 18.274], [5.841, 6.084, 20.132], [9.294, 7.573, 18.265], [7.62, 2.182, 22.0], [9.359, 7.111, 23.815], [8.823, 7.527, 16.302], [2.424, 3.548, 20.124], [2.362, 8.549, 22.291], [4.112, 7.432, 22.004], [4.109, 1.102, 18.093], [4.014, 3.636, 18.021], [2.363, 4.669, 23.765], [9.367, 1.861, 23.821], [2.331, 6.084, 19.77], [0.612, 5.963, 23.388], [2.168, 2.165, 16.274], [3.783, 3.481, 15.628], [7.917, 2.039, 15.59], [10.346, 6.353, 14.453], [0.921, 7.233, 12.135], [0.572, 6.218, 17.838], [2.007, 7.126, 14.564], [4.235, 6.372, 18.153], [5.857, 2.557, 16.213], [6.942, 5.819, 15.892], [4.326, 9.79, 15.969], [7.677, 1.141, 17.918], [0.376, 4.513, 16.255], [0.538, 0.562, 15.968], [8.95, 0.19, 15.107], [5.613, 1.994, 11.778], [9.296, 8.601, 14.577], [2.244, 5.057, 15.445]]}, "run_times": ["melt and quench of 2 cells with the learned potential PET-MAD, 64 runs (162 atoms): 1,993 to 5,493 s each on 4 vCPUs (AMD EPYC, Intel Xeon).", "r²SCAN relaxation, 126 runs (162 atoms): 98 to 1,571 s each on 16 vCPUs (AMD EPYC, Intel Xeon).", "HSE06 single point, 3 runs (162 atoms): 834 to 1,563 s each on 16 vCPUs (Intel Xeon)."]}